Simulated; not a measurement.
{"formula": "CaCd(OH)2Cl2", "space_group": "P3m1", "property": "spin–orbit splittings at the band edges", "method": {"name": "r²SCAN with spin–orbit coupling", "program": "dft", "known_error": "In our tests on 11 semiconductors with no atom heavier than tellurium, r²SCAN's split-off energies were typically 5% under the measured ones (in Carrier and Wei, arXiv:cond-mat/0403409), while its gaps are usually too narrow, and its spin splittings have had only one test against measurement (Sakano et al., arXiv:1205.3005)."}, "notes": ["The bands, and so the gap, were made self-consistent with spin–orbit coupling, with no atom moved.", "Coordinates of k are in the reciprocal axes of the conventional cell.", "The remaining notes are on the crystal's structure and ground state.", "The gap in r²SCAN+rVV10 is typically 20 to 30% too narrow, by our tests."], "values": {"r²SCAN_gap_without_the_coupling_eV": 4.01, "r²SCAN_gap_with_the_coupling_eV": 3.99, "valence_top_at": "near k = (0.03, 0.03, 0.5)", "conduction_bottom_at": "Γ", "valence_spin_splitting_meV": 18, "valence_spin_splitting_coefficient_α_eV_Å": "under 0.05", "conduction_spin_splitting_meV": 0, "conduction_spin_splitting_coefficient_α_eV_Å": "under 0.05"}, "structure": {"cell": {"a": 3.761, "c": 9.864}, "sites": [["Ca", "1a", 0, 0, 0], ["Cd", "1b", "1/3", "2/3", 0.496], ["O", "1c", "2/3", "1/3", 0.0742], ["O", "1c", "2/3", "1/3", 0.5658], ["H", "1c", "2/3", "1/3", 0.1723], ["H", "1c", "2/3", "1/3", 0.6641], ["Cl", "1a", 0, 0, 0.3235], ["Cl", "1b", "1/3", "2/3", 0.8177]], "relaxed_in": "r²SCAN+rVV10", "starting_structure": "a calculated one from the Open Quantum Materials Database"}, "ground_state": {"method": "r²SCAN+rVV10", "program": "dft", "energy_above_hull_meV_per_atom": 5, "magnetic_order": "none"}, "notes_on_the_results": {"notes": ["Without the coupling, neither edge is a threefold level that lies clear of the other bands, so no split-off energy is given.", "Spins at the valence edge: the band's two branches lie 18 meV apart. The edge lies 0.093 Å⁻¹ from A, where time reversal makes them meet, and 3.2 meV higher than the band there. Near A they have no splitting that is linear in k, or one with a coefficient under 0.05 eV Å. The fit gives about 0.014, which is too small to be resolved here.", "Spins at the conduction edge: the band's two branches lie within 1 meV of each other. Near Γ they have no splitting that is linear in k, or one with a coefficient under 0.05 eV Å. The fit gives about 0.034, which is too small to be resolved here."]}, "run_times": {"this_property": ["r²SCAN single point, 2 runs (8 atoms): 6 s (72 k-points) and 10 s (400 k-points) on 4 vCPUs (Intel Xeon).", "r²SCAN single point with band energies, 2 runs (8 atoms, 72 k-points): 8 s (bands at 23 k-points) and 16 s (bands at 99 k-points) on 4 vCPUs (Intel Xeon).", "r²SCAN+SOC single point with band energies (8 atoms, 72 k-points, with a search for the band edges over many further k-points): 17 s on 16 vCPUs (Intel Xeon).", "Together these used 7.2 vCPU-minutes."]}}